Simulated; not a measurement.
{"formula": "La4PdN", "space_group": "C2/c", "property": "electric field gradients and quadrupole couplings", "method": {"name": "r²SCAN", "program": "dft", "known_error": "In our tests on 74 crystals, 83 quadrupole couplings of various elements lay typically 10% from the measured ones, and within 25% four times in five, though small ones can be far off."}, "notes": ["The gradients are for atoms at rest. Vzz is the tensor's principal value of largest size. A coupling is the size of eQVzz/h, for the isotope's tabulated quadrupole moment Q (Stone, IAEA, INDC(NDS)-0833, 2021). A site's number counts its element's sites in the structure's order."], "caution": "Some of these results are doubtful; see the notes after them.", "values": {"sites": {"La1": {"Vzz_1e21_V_per_m2": -12.9, "asymmetry": 0.96, "isotope": "139La", "quadrupole_coupling_size_MHz": 64.3, "highest_NQR_line_MHz": 12.4}, "La2": {"Vzz_1e21_V_per_m2": 16.0, "asymmetry": 1.0, "isotope": "139La", "quadrupole_coupling_size_MHz": 79.5, "highest_NQR_line_MHz": 15.2}, "Pd": {"Vzz_1e21_V_per_m2": null}, "N": {"Vzz_1e21_V_per_m2": -1.18, "asymmetry": 0.02, "Vzz_axis": "towards a neighbouring La", "isotope": "14N", "quadrupole_coupling_size_MHz": 0.582, "highest_NQR_line_MHz": 0.439}}}, "structure": {"cell": {"a": 8.125, "b": 14.691, "c": 6.507, "beta": 121.35}, "sites": [["La", "8f", 0.1447, 0.1985, 0.1442], ["La", "8f", 0.2316, 0.0468, 0.6941], ["Pd", "4e", 0, 0.6117, 0.25], ["N", "4e", 0, 0.0698, 0.25]], "relaxed_in": "r²SCAN", "starting_structure": "a calculated one from the Alexandria database"}, "ground_state": {"method": "r²SCAN", "program": "dft", "energy_above_hull_meV_per_atom": 103, "magnetic_order": "none", "kind_of_order_is_decided_in_this_method": false}, "notes_on_the_results": {"notes": ["In 10²¹ V/m², Vzz comes out as −10.7 (asymmetry 0.98) at Pd. That isn't given as a value, since it's what is left of large parts that cancel, on which our codes have disagreed.", "By Löwdin's projections, N's p orbital along the axis of Vzz holds 1.38 electrons, and the two across it 1.34 each on average. These counts move charge from anions to cations, so they compare only between sites with like neighbours, and to about 0.03 electron. In our tests an imbalance of under 0.2 electron followed the gradient poorly.", "At La1 and La2, a coarser mesh of k-points may change the gradient by up to a quarter, or by 0.04 × 10²¹ V/m² where it is small.", "Where the asymmetry is near 1, Vzz's sign and axis say little.", "The remaining notes are on the crystal's structure and ground state.", "The magnetic order is undecided, since the lowest states are too close to rank with confidence."]}, "run_times": {"this_property": ["r²SCAN single point with electric field gradients, 2 runs (12 atoms): 14 s (288 k-points) and 19 s (576 k-points) on 16 vCPUs (AMD EPYC).", "r²SCAN single point (12 atoms, 288 k-points): 19 s on 16 vCPUs (AMD EPYC).", "Together these used 14 vCPU-minutes."]}}